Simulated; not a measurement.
{"formula": "LaCu2Sn", "space_group": "P6_3/mmc", "property": "Mössbauer parameters", "of": {"nucleus": "119Sn"}, "method": {"name": "r²SCAN", "program": "dft", "known_error": "In our tests its isomer shifts missed 27 measured ones by 0.12 mm/s on average, and its splittings were typically a quarter off, and too large for tin(II)."}, "notes": ["The parameters are for atoms at rest. Velocities are for the γ ray of 23.87 keV. The splitting has the sign of eQVzz, for the excited level's tabulated quadrupole moment Q of −132 mb (Stone, IAEA, INDC(NDS)-0833, 2021).", "The isomer shift is against CaSnO₃ or SnO₂, from the density at the nucleus by a straight line that is fitted to the measured shifts of 27 sites. How well it ranks similar crystals hasn't been tested.", "Spin–orbit coupling is left out, which can move the gradients at and beside Sn. In our tests it moved some heavy elements' by next to nothing, and Bi's in Bi₂Se₃ by over half."], "values": {"sites": {"Sn": {"isomer_shift_mm_per_s": 1.58, "quadrupole_splitting_mm_per_s": 0.48, "Vzz_1e21_V_per_m2": -5.77, "asymmetry": 0, "Vzz_axis": "along c"}}}, "structure": {"cell": {"a": 4.494, "c": 9.525}, "sites": [["La", "2c", "1/3", "2/3", 0.25], ["Cu", "4f", "1/3", "2/3", 0.5823], ["Sn", "2a", 0, 0, 0]], "relaxed_in": "r²SCAN", "starting_structure": "a calculated one from the Alexandria database"}, "ground_state": {"method": "r²SCAN", "program": "dft", "energy_above_hull_meV_per_atom": 107, "magnetic_order": "none"}, "notes_on_the_results": {"notes": ["By Löwdin's projections, Sn's valence shell holds 1.41 s and 3.35 p electrons, of which the p orbital along the axis of Vzz holds 1.14 electrons, and the two across it 1.10 each on average. These counts move charge from anions to cations, so they compare only between sites with like neighbours, and to about 0.03 electron. In our tests an imbalance of under 0.2 electron followed the gradient poorly. In a few test crystals an s electron was worth about +3.6 mm/s of shift, and a p electron −0.4."]}, "run_times": {"this_property": ["r²SCAN single point with electric field gradients (8 atoms, 2,916 k-points): 17 s on 16 vCPUs (Intel Xeon).", "r²SCAN single point with electric field gradients (8 atoms, 1,372 k-points): 46 s on 4 vCPUs (Intel Xeon).", "r²SCAN single point (8 atoms, 726 k-points): 43 s on 4 vCPUs (Intel Xeon).", "Together these used 10 vCPU-minutes."]}}